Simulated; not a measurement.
{"formula": "HfCoSb", "space_group": "F-43m", "property": "relaxed structure and ground state", "method": {"name": "BLYP", "program": "dft", "in_general": "The crystal is relaxed with density functional theory in a plane-wave PAW code, using BLYP, a GGA functional, with spin. DFT starts from a learned potential's guess (PET-MAD or PET-OMat) where that lies near the starting structure, and from the starting structure too where the guess goes far. A few collinear magnetic orders are tried wherever a moment survives, and the relaxation keeps the starting symmetry unless such an order lowers it. All this is at 0 K, for perfectly ordered crystals, without zero-point energy, spin–orbit coupling, a Hubbard U or long-range dispersion forces."}, "values": {"volume_Å3_per_atom": 19.49, "density_g_per_cm3": 10.2, "formation_energy_eV_per_atom": -0.605, "band_gap_eV": 1.08, "least_direct_gap_eV": 1.72, "magnetic_order": "none"}, "structure": {"cell": {"a": 6.161}, "sites": [["Hf", "4a", 0, 0, 0], ["Co", "4c", 0.25, 0.25, 0.25], ["Sb", "4b", 0.5, 0.5, 0.5]], "relaxed_in": "BLYP", "starting_structure": "a calculated one from the Open Quantum Materials Database", "before_relaxation": {"space_group": "F-43m", "cell": {"a": 6.026}, "sites": [["Hf", "4a", 0, 0, 0], ["Co", "4c", 0.25, 0.25, 0.25], ["Sb", "4b", 0.5, 0.5, 0.5]]}}, "notes_on_the_results": {"notes": ["Relaxed HfCoSb: space group F-43m, 3 atoms in the primitive cell, 19.49 Å³ per atom, 10.20 g/cm³", "Neighbours: Hf has 4 Co at 2.67 Å and 6 Sb at 3.08 Å. Co has 4 Hf at 2.67 Å and 4 Sb at 2.67 Å. Sb has 4 Co at 2.67 Å and 6 Hf at 3.08 Å.", "Formation energy: −0.605 eV per atom, from hcp Hf (space group P6_3/mmc), ferromagnetic hcp Co (space group P6_3/mmc) and rhombohedral Sb (space group R-3m).", "Magnetism: no moments survive from a start with parallel spins.", "Band gap (BLYP): 1.08 eV, indirect, from Γ to X. The least direct gap is 1.72 eV, at a point near k = (0.22, 0.07, 0.01). Here k is in the reciprocal axes of the conventional cell."]}, "run_times": {"this_calculation": ["The learned potential PET-OMat, first guess at the structure, which DFT may not use (3 atoms): 12 s on 4 vCPUs (AMD EPYC).", "BLYP single point, 2 runs (3 atoms): 4 s (6×6×6 k-mesh, spin-polarised) and 4 s (9×9×9 k-mesh) on 4 vCPUs (AMD EPYC).", "BLYP relaxation (3 atoms, 6×6×6 k-mesh, 5 steps): 4 s on 4 vCPUs (AMD EPYC).", "BLYP single point with band energies, 4 runs (3 atoms, 6×6×6 k-mesh): from 3 s (bands at 13 k-points) to 4 s (bands at 46 k-points) on 4 vCPUs (AMD EPYC), summing to 13 s.", "Together these used 2.5 vCPU-minutes."]}}